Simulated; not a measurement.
{"material": "amorphous Dy₀.₆Al₀.₄O₁.₅ on monolayer WS₂", "family": "amorphous insulators on monolayer channels", "design": {"channel": "WS2", "host": "Dy", "guest": "Al", "share": 0.4, "nitrogen": 0}, "what": "one cell of amorphous Dy₀.₆Al₀.₄O₁.₅", "formula": "Al17Dy25O63", "method": "Quenched from the melt with the learned potential PET-MAD, which also gave the vibrations, and relaxed with its cell in r²SCAN (our DFT code). The gap with vibrations is from one snapshot, so its difference from the gap at rest is noisy. A gap is at Γ. It passes over one filled level for every 20 anions, and up to as many empty ones that are spread over fewer than ten atoms. The optical permittivity is from r²SCAN in VASP.", "check_against_measurements": {"summary": "This method failed its check, against 20 barriers for holes by photoemission on MoS₂ and WS₂ of one or more layers. A change of insulator was 1.31 eV off (root mean square), where 0.5 was allowed and predicting no change gives 1.28. The values were 1.0 eV off, and the worst, one each of TiO₂ and ZnO, 2.5 eV. Three changes of channel on silica were 0.95 eV off, against 0.57. Six conduction edges by internal photoemission were from 0.4 eV too low to 1.4 eV too high. These figures are from before hydrogen was tethered to the anions in the melt. The channel's gap, which the barrier for electrons subtracts, is unchecked, as are the density, the permittivity and the bonds.", "properties": {}}, "known_limit": "Where our DFT code holds a lanthanide's 4f shell in the core, it uses pslibrary's PAW files with an added f projector. That projector was set by agreement with VASP, so a repeat in VASP isn't wholly independent.", "caveats": ["The learned potential treated Dy as Y. DFT has Dy with its 4f shell in the core, so the edges leave out any 4f levels.", "By our own rule, a cell is partly crystallised if its cations' strongest Bragg peak is over half a perfect crystal's. Glassy ones have 0.15 to 0.4 of it, and some lie between.", "The hybrid's gaps of these glasses can miss those of real films by about 2 eV either way. Silica's is 9.9 eV against a measured 8.9 (Afanas'ev and Stesmans, 2000)."], "quench_ps": 13.8, "partly_crystallised": false, "density_g_cm3": 6.225, "optical_permittivity_zz": 3.273, "gap_ev": {"r2scan": 4.163, "hse06": 5.151, "dielectric_dependent_pbe0": 6.391, "dielectric_dependent_pbe0_with_vibrations": 6.319}, "cations": {"Al": {"anions_around": 4.294, "median_bond_angstrom": 1.781}, "Dy": {"anions_around": 6.84, "median_bond_angstrom": 2.313}}, "largest_force_left_ev_angstrom": 0.027, "structure_from_learned_potential": {"lattice_angstrom": [[11.425, 0.0, 0.0], [0.0, 11.425, 0.0], [0.0, 0.0, 11.425]], "sites_fractional": [["O", 0.1446, 0.1413, 0.115], ["Al", 0.8475, 0.0156, 0.2272], ["Dy", 0.1839, 0.7339, 0.887], ["Dy", 0.7311, 0.8944, 0.7], ["Al", 0.7509, 0.0664, 0.4799], ["O", 0.5419, 0.5588, 0.8506], ["O", 0.3427, 0.7083, 0.7413], ["Al", 0.8346, 0.377, 0.7851], ["O", 0.981, 0.9798, 0.1483], ["O", 0.9385, 0.2928, 0.7021], ["Dy", 0.0171, 0.1734, 0.5371], ["O", 0.0339, 0.427, 0.9432], ["O", 0.8636, 0.1895, 0.1706], ["Al", 0.6956, 0.9957, 0.0002], ["O", 0.8632, 0.5274, 0.7706], ["O", 0.3274, 0.0618, 0.7822], ["O", 0.7366, 0.5095, 0.0172], ["O", 0.2004, 0.9047, 0.1202], ["O", 0.3397, 0.8496, 0.9148], ["Dy", 0.3184, 0.8972, 0.6837], ["O", 0.8766, 0.0406, 0.3838], ["O", 0.835, 0.2864, 0.9126], ["Al", 0.481, 0.4346, 0.4874], ["O", 0.6983, 0.7307, 0.7987], ["O", 0.1739, 0.6372, 0.0635], ["O", 0.2746, 0.423, 0.7936], ["O", 0.537, 0.6898, 0.0529], ["Dy", 0.5096, 0.1131, 0.1673], ["O", 0.3342, 0.9129, 0.4865], ["O", 0.2161, 0.4202, 0.3703], ["O", 0.9779, 0.0629, 0.9242], ["Dy", 0.0373, 0.4841, 0.3391], ["Dy", 0.2077, 0.0409, 0.9346], ["Dy", 0.9142, 0.8362, 0.4172], ["O", 0.5121, 0.4725, 0.343], ["O", 0.7148, 0.1343, 0.6208], ["O", 0.1317, 0.0174, 0.5656], ["O", 0.5649, 0.9112, 0.9951], ["Dy", 0.5137, 0.765, 0.8653], ["O", 0.6981, 0.3693, 0.7149], ["Al", 0.1955, 0.9648, 0.4346], ["Dy", 0.0898, 0.4209, 0.7669], ["O", 0.156, 0.2185, 0.866], ["O", 0.0454, 0.804, 0.5568], ["O", 0.9975, 0.666, 0.3354], ["O", 0.7866, 0.2449, 0.4191], ["Dy", 0.6607, 0.8083, 0.1778], ["Al", 0.6189, 0.253, 0.6505], ["O", 0.5838, 0.7636, 0.3553], ["Dy", 0.0224, 0.248, 0.0138], ["Dy", 0.8598, 0.1303, 0.7875], ["Al", 0.2068, 0.4067, 0.5194], ["O", 0.4819, 0.9396, 0.2411], ["O", 0.7277, 0.631, 0.2255], ["Dy", 0.8797, 0.6975, 0.8933], ["Dy", 0.6898, 0.5694, 0.6959], ["O", 0.7943, 0.6414, 0.5404], ["Al", 0.6384, 0.2411, 0.389], ["O", 0.7067, 0.0126, 0.1585], ["O", 0.6191, 0.2803, 0.2425], ["Dy", 0.3839, 0.8678, 0.0947], ["Dy", 0.5205, 0.9206, 0.428], ["O", 0.7116, 0.0267, 0.8447], ["O", 0.9227, 0.0238, 0.6455], ["O", 0.2035, 0.0854, 0.333], ["Dy", 0.0549, 0.7636, 0.1748], ["Al", 0.8785, 0.2753, 0.2979], ["O", 0.6181, 0.1518, 0.0067], ["O", 0.565, 0.3061, 0.5088], ["Al", 0.5825, 0.5488, 0.005], ["O", 0.0964, 0.8964, 0.3303], ["O", 0.5356, 0.4244, 0.0807], ["Dy", 0.9785, 0.644, 0.6232], ["Al", 0.0776, 0.5166, 0.0581], ["Dy", 0.7155, 0.3035, 0.065], ["Al", 0.0327, 0.9115, 0.669], ["Al", 0.4972, 0.3807, 0.2202], ["Al", 0.9455, 0.9367, 0.0023], ["O", 0.1685, 0.2777, 0.595], ["O", 0.0958, 0.4029, 0.1621], ["O", 0.0227, 0.8079, 0.9775], ["Dy", 0.5041, 0.0638, 0.8593], ["Al", 0.1284, 0.0113, 0.21], ["O", 0.145, 0.8991, 0.7782], ["O", 0.8039, 0.8765, 0.9967], ["Dy", 0.3989, 0.5356, 0.7222], ["O", 0.3941, 0.2692, 0.2249], ["O", 0.0715, 0.6189, 0.7902], ["O", 0.722, 0.9142, 0.5105], ["O", 0.0866, 0.4971, 0.5571], ["Al", 0.8193, 0.5427, 0.1467], ["O", 0.3835, 0.0612, 0.0298], ["O", 0.3527, 0.4199, 0.5664], ["O", 0.8364, 0.851, 0.2491], ["O", 0.5208, 0.9069, 0.7237], ["Dy", 0.2081, 0.2646, 0.2558], ["O", 0.5461, 0.5489, 0.5687], ["O", 0.9115, 0.8118, 0.7407], ["Dy", 0.6613, 0.6084, 0.3987], ["Dy", 0.301, 0.2419, 0.7311], ["O", 0.9474, 0.6041, 0.0891], ["O", 0.6126, 0.0908, 0.3985], ["O", 0.0151, 0.2815, 0.3697], ["O", 0.498, 0.2232, 0.7384], ["O", 0.8524, 0.4203, 0.2384]]}, "structure_after_r2scan": {"lattice_angstrom": [[11.521, 0.225, -0.031], [0.225, 11.468, -0.091], [-0.031, -0.091, 11.167]], "sites_fractional": [["O", 0.1424, 0.1358, 0.1122], ["Al", 0.8495, 0.0185, 0.2224], ["Dy", 0.1868, 0.7312, 0.8911], ["Dy", 0.7282, 0.886, 0.7], ["Al", 0.754, 0.071, 0.4809], ["O", 0.5429, 0.5632, 0.8537], ["O", 0.3404, 0.7043, 0.7429], ["Al", 0.8405, 0.3756, 0.7891], ["O", 0.9828, 0.981, 0.144], ["O", 0.9425, 0.2879, 0.7014], ["Dy", 0.0247, 0.1749, 0.5403], ["O", 0.0234, 0.4261, 0.9366], ["O", 0.8585, 0.1883, 0.1696], ["Al", 0.6974, 0.9936, 0.9967], ["O", 0.8683, 0.5232, 0.7658], ["O", 0.3288, 0.0596, 0.779], ["O", 0.732, 0.5034, 0.0188], ["O", 0.2029, 0.9001, 0.1173], ["O", 0.3417, 0.8522, 0.9128], ["Dy", 0.3146, 0.8933, 0.6823], ["O", 0.8769, 0.0434, 0.3808], ["O", 0.8368, 0.2824, 0.9149], ["Al", 0.4786, 0.4415, 0.4874], ["O", 0.7027, 0.7275, 0.8044], ["O", 0.1668, 0.6283, 0.0629], ["O", 0.2687, 0.4282, 0.7977], ["O", 0.5339, 0.6952, 0.0591], ["Dy", 0.516, 0.1126, 0.1705], ["O", 0.3381, 0.9101, 0.4832], ["O", 0.2121, 0.417, 0.3648], ["O", 0.9786, 0.0619, 0.9149], ["Dy", 0.033, 0.4809, 0.337], ["Dy", 0.2112, 0.0369, 0.9348], ["Dy", 0.9143, 0.8471, 0.4207], ["O", 0.5068, 0.4782, 0.3408], ["O", 0.7123, 0.1384, 0.623], ["O", 0.1394, 0.0142, 0.5724], ["O", 0.5699, 0.9104, 0.9924], ["Dy", 0.515, 0.7648, 0.8641], ["O", 0.7004, 0.3672, 0.7239], ["Al", 0.1979, 0.9621, 0.4349], ["Dy", 0.0861, 0.4273, 0.7592], ["O", 0.16, 0.2175, 0.8695], ["O", 0.0516, 0.8035, 0.5571], ["O", 0.9955, 0.666, 0.3451], ["O", 0.7848, 0.2473, 0.422], ["Dy", 0.6634, 0.8126, 0.1834], ["Al", 0.6159, 0.2581, 0.6568], ["O", 0.5914, 0.769, 0.3648], ["Dy", 0.0207, 0.2467, 0.0072], ["Dy", 0.8515, 0.129, 0.7808], ["Al", 0.2081, 0.4072, 0.5169], ["O", 0.4926, 0.9401, 0.2447], ["O", 0.7272, 0.6337, 0.2258], ["Dy", 0.8872, 0.6977, 0.8903], ["Dy", 0.6905, 0.566, 0.7008], ["O", 0.7869, 0.6413, 0.5457], ["Al", 0.6379, 0.2451, 0.3911], ["O", 0.7079, 0.0118, 0.1586], ["O", 0.6162, 0.2827, 0.242], ["Dy", 0.3889, 0.8708, 0.0984], ["Dy", 0.5245, 0.9271, 0.437], ["O", 0.7083, 0.0248, 0.8383], ["O", 0.926, 0.0259, 0.6358], ["O", 0.2011, 0.0828, 0.3343], ["Dy", 0.0473, 0.7626, 0.1788], ["Al", 0.877, 0.2742, 0.3001], ["O", 0.617, 0.1504, 0.0055], ["O", 0.5628, 0.3117, 0.5126], ["Al", 0.5804, 0.5517, 0.0111], ["O", 0.0968, 0.8965, 0.3307], ["O", 0.53, 0.4271, 0.0781], ["Dy", 0.9754, 0.648, 0.6135], ["Al", 0.0726, 0.5121, 0.0545], ["Dy", 0.7115, 0.302, 0.0639], ["Al", 0.034, 0.9117, 0.671], ["Al", 0.491, 0.3816, 0.2181], ["Al", 0.9496, 0.9378, 0.9943], ["O", 0.1743, 0.28, 0.5946], ["O", 0.0912, 0.3954, 0.1562], ["O", 0.0244, 0.8043, 0.9772], ["Dy", 0.5033, 0.0616, 0.8579], ["Al", 0.1275, 0.0084, 0.2081], ["O", 0.1445, 0.8977, 0.7841], ["O", 0.8107, 0.8802, 0.9888], ["Dy", 0.3988, 0.5313, 0.7293], ["O", 0.3937, 0.2692, 0.2241], ["O", 0.0665, 0.6247, 0.7889], ["O", 0.73, 0.919, 0.508], ["O", 0.0823, 0.4945, 0.5535], ["Al", 0.8173, 0.5403, 0.1463], ["O", 0.3862, 0.0592, 0.0329], ["O", 0.3502, 0.4289, 0.5639], ["O", 0.8468, 0.8497, 0.243], ["O", 0.5211, 0.9007, 0.7152], ["Dy", 0.2088, 0.259, 0.2522], ["O", 0.5444, 0.5502, 0.5737], ["O", 0.911, 0.816, 0.7367], ["Dy", 0.6591, 0.6067, 0.4003], ["Dy", 0.2994, 0.2433, 0.7391], ["O", 0.9426, 0.6023, 0.0901], ["O", 0.6134, 0.0959, 0.3986], ["O", 0.014, 0.279, 0.3704], ["O", 0.4963, 0.2269, 0.7442], ["O", 0.8515, 0.4202, 0.242]]}, "run_times": ["r²SCAN and HSE06 on the channel in our DFT code, 2 runs (3 to 12 atoms): 22 to 28 s each on 16 vCPUs (AMD EPYC, Intel Xeon).", "melt, quench and vibrations of the glass with PET-MAD, 6 runs (105 atoms): 849 to 992 s each on 4 vCPUs (Intel Xeon).", "r²SCAN relaxation of the glass in our DFT code, 6 runs (105 atoms): 105 to 225 s each on 16 vCPUs (AMD EPYC).", "levels of the glass in our DFT code, once with HSE06 and twice with dielectric-dependent PBE0, 6 runs (105 atoms): 198 to 584 s each on 16 vCPUs (AMD EPYC, Intel Xeon).", "melt and quench of the film with PET-MAD, 16 runs (132 atoms): 910 to 2,129 s each on 4 vCPUs (AMD EPYC, Intel Xeon).", "relaxation of the sheet on the film with PET-MAD and D3, 16 runs (168 atoms): 279 to 630 s each on 4 vCPUs (AMD EPYC, Intel Xeon).", "r²SCAN+rVV10 relaxation of the stack in our DFT code, 16 runs (168 atoms): 64 to 217 s each on 16 vCPUs (AMD EPYC, Intel Xeon)."]}